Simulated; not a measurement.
{"formula": "Y3Ag4Zn2", "space_group": "Amm2", "property": "orbital make-up of the electronic states", "method": {"name": "r²SCAN, with Löwdin's projections of the states", "program": "our DFT code", "known_error": "In our tests on 61 crystals, our DFT code and VASP agreed within 0.05 eV on a centre and 1 point on a share nine times in ten, but another choice of orbitals often changes a share by 10 to 60% of itself, and typically moves a centre by 0.1 eV, or by 0.3 for an early metal's d and 0.7 for a metal's p."}, "notes": ["Our DFT code projects the states on free atoms' orbitals, made orthogonal by Löwdin's method, and our own script averages over energy, so counts and shares are approximate.", "A shell's centre is the mean energy of the middle 80% of its filled states, over all its element's atoms, and its marks are the means around their 10% and 90% points. Its count includes its share of the bonds, so a formally empty shell has one too.", "In our tests against measurement (in arXiv:1505.05245 and arXiv:2007.11150), r²SCAN put the d states of Zn and Cd 1.6 to 3.2 eV too high.", "Energies are from the Fermi level, and states are counted down to −12 eV, or −17 for Y 4d and Zn 3d. A shell may have gaps between its marks, so its centre is a mean and needn't be a level. Weight in a distant band can pull a mark far out, and the centre too.", "Densities of states are of both spins, and are converged to about 5%, except beside narrow peaks and in dips. Those at the Fermi level are averaged over about 0.1 eV, so beside a steep edge they take in its tail.", "The rest of the states lies in shells that aren't named, such as most elements' outer s, or in no orbital, as between the atoms. Most metals' empty p shells aren't projected on, so their neighbours' counts and shares take in part of that weight.", "The d shell of Y is wide enough to take in part of the neighbours' states, so its weight in the filled states and at the Fermi level can be too high."], "values": {"filled_shells": {"Y 4d": {"electrons_per_atom": 2.3, "centre_eV": -2.01, "lower_mark_eV": -5.7, "upper_mark_eV": -0.2}, "Ag 4d": {"electrons_per_atom": 9.8, "centre_eV": -5.36, "lower_mark_eV": -6.0, "upper_mark_eV": -4.4}, "Zn 3d": {"electrons_per_atom": 10.0, "centre_eV": -7.26, "lower_mark_eV": -7.4, "upper_mark_eV": -6.9}}, "states_at_the_fermi_level_per_eV_per_atom": 0.68, "mean_states_per_eV_per_atom_in_ranges_from_the_fermi_level": {"−1.5 to 0 eV": 0.47, "−0.3 to 0 eV": 0.77, "0 to 0.3 eV": 0.71, "0 to 1.5 eV": 0.55}, "shares_at_the_fermi_level_percent": {"Y 4d": 59, "Ag 4d": 3, "the rest": 38}, "states_at_the_fermi_level_per_eV_per_atom_of_its_element": {"Y 4d": 1.19, "Ag 4d": 0.048, "Zn 3d": 0.008}}, "structure": {"cell": {"a": 3.921, "b": 12.844, "c": 7.569}, "sites": [["Y", "2a", 0, 0, 0], ["Y", "4d", 0, 0.2008, 0.3884], ["Ag", "2a", 0, 0, 0.608], ["Ag", "2b", 0.5, 0, 0.3371], ["Ag", "4e", 0.5, 0.1704, 0.0879], ["Zn", "4e", 0.5, 0.1271, 0.7224]], "relaxed_in": "r²SCAN", "starting_structure": "a guess, made by putting other elements into another crystal's structure, and relaxing or resizing it with learned potentials"}, "ground_state": {"method": "r²SCAN", "program": "our DFT code", "energy_above_hull_meV_per_atom": 52, "magnetic_order": "none"}, "notes_on_the_results": {"notes": ["Within 1.5 eV of the Fermi level the density of states, per eV and atom and averaged over about 0.1 eV, is highest (0.80) at +0.30 eV. It stays above half of that from −1.03 to +1.08 eV. Within 1.5 eV of the Fermi level it is lowest (0.20) at −1.30 eV."]}, "run_times": {"this_property": ["Our DFT code, r²SCAN single point with density of states (9 atoms, 324 k-points, 1,700-point k-mesh for the density of states): 49 s on 16 vCPUs (AMD EPYC)."]}}